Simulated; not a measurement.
{"formula": "Ti2GaN", "space_group": "P6_3/mmc", "property": "relaxed structure and ground state", "method": {"name": "r²SCAN", "program": "VASP 6.6.1", "in_general": "The crystal is relaxed with density functional theory in VASP, a plane-wave PAW code, using r²SCAN, a meta-GGA functional, with spin. DFT starts from a learned potential's guess (PET-MAD or PET-OMat) where that lies near the starting structure, and from the starting structure too where the guess goes far. A few collinear magnetic orders are tried wherever a moment survives, and the relaxation keeps the starting symmetry unless such an order lowers it. All this is at 0 K, for perfectly ordered crystals, without zero-point energy, spin–orbit coupling, a Hubbard U or long-range dispersion forces. VASP gives the energies, forces and stresses, and our own optimiser moves the atoms and the cell, with the stress corrected for the finite cutoff."}, "values": {"volume_Å3_per_atom": 12.89, "density_g_per_cm3": 5.78, "formation_energy_eV_per_atom": -1.331, "cohesive_energy_eV_per_atom": 5.57, "band_gap_eV": 0.0, "magnetic_order": "none"}, "structure": {"cell": {"a": 2.997, "c": 13.261}, "sites": [["Ti", "4f", "1/3", "2/3", 0.5869], ["Ga", "2c", "1/3", "2/3", 0.25], ["N", "2a", 0, 0, 0]], "relaxed_in": "r²SCAN", "starting_structure": "a calculated one from the Materials Project", "before_relaxation": {"space_group": "P6_3/mmc", "cell": {"a": 3.001, "c": 13.27}, "sites": [["Ti", "4f", "1/3", "2/3", 0.5872], ["Ga", "2c", "1/3", "2/3", 0.25], ["N", "2a", 0, 0, 0]]}}, "notes_on_the_results": {"notes": ["Relaxed Ti₂GaN: space group P6_3/mmc, 8 atoms in the primitive cell, 12.89 Å³ per atom, 5.78 g/cm³", "Neighbours: Ti has 3 N at 2.08 Å, 3 Ga at 2.77 Å and 9 Ti (3 at 2.88 and 6 at 3.00 Å). Ga has 6 Ti at 2.77 Å and 6 Ga at 3.00 Å [anticuboctahedron]. N has 6 Ti at 2.08 Å [NTi₆ octahedron].", "Formation energy: −1.331 eV per atom, from ω-Ti (space group P6/mmm, lower in r²SCAN than its usual form), α-Ga (space group Cmce) and N₂ molecules.", "Magnetism: no moments. No lower state came from starting with parallel spins.", "Band gap (r²SCAN): none, so it is a metal. The density of states at the Fermi level, averaged over about 0.1 eV, is 0.40 per eV per atom."]}, "run_times": {"this_calculation": ["VASP, r²SCAN single point, 4 runs (8 atoms): from 3.9 min (507 k-points) to 6.0 min (363 k-points, spin-polarised, light settings) on 4 vCPUs, summing to 18 min.", "The learned potential PET-OMat, finite-difference Hessian to precondition DFT's relaxation, 2 runs (8 atoms): 9 to 13 s each on 4 vCPUs (AMD EPYC).", "VASP, r²SCAN relaxation (8 atoms, 300 k-points, 2 steps): 7.0 min on 4 vCPUs (AMD EPYC).", "VASP, r²SCAN relaxation (8 atoms, 507 k-points, 2 steps): 3.1 min on 16 vCPUs (Intel Xeon).", "VASP, r²SCAN single point with band energies (8 atoms, 507 k-points, bands at 108 k-points): 9.3 min on 4 vCPUs (Intel Xeon).", "Together these used 3.2 vCPU-hours."]}}